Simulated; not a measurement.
{"formula": "Ag2PbO2", "space_group": "C2/c", "property": "surface energy and band edges", "of": {"face": "(2 0 -1)", "termination": "half a plane of PbO2, with 2 Ag at 1.11 Å, PbO2 at 2.25 Å and 2 Ag at 3.39 Å beneath it as cut"}, "method": {"name": "r²SCAN on a slab, with HSE06 for the band edges that are marked so", "program": "dft", "known_error": "In our tests on ten faces, ionisation energies were on average 0.4 eV off in HSE06 and 0.8 in r²SCAN, and up to 1.1 and 1.7 too low (MgO), and seven faces' affinities 0.3 and 0.4 eV off on average, and up to 0.9 and 1.2; the surface energy is untested."}, "notes": ["The band edges are the crystal's own, and leave out the face's states in the gap.", "The cut leaves half of one plane on each side, and a face that ends in a whole plane can have very different values.", "The cut breaks 10.4 Pb–O (2.24 to 2.44 Å) bonds per nm², besides 7.8 Ag–Ag (3.04 to 3.20 Å) contacts, for the two new faces together.", "The slab is bare and stoichiometric. A learned potential (PET-OMat) chose its cut and starting positions, from which r²SCAN relaxed it, with its middle held. A reconstruction may have been missed.", "The remaining notes are on the crystal's structure and ground state.", "r²SCAN puts Cu's and Ag's filled d levels too high, so such a compound's gap is typically 0.8 to 1.5 eV too narrow, and can close."], "caution": "Some of these results are doubtful; see the notes after them.", "values": {"surface_energy_J_per_m2": 0.74, "ionisation_energy_eV": 5.82, "electron_affinity_eV": 4.24, "ionisation_energy_hse06_eV": 6.34, "electron_affinity_hse06_eV": 4.09, "gap_at_face_eV": 1.27, "filled_surface_states_above_valence_top_eV": 0.31, "tensile_surface_stress_averaged_over_directions_N_per_m": 0.0, "outer_atoms_move_out_from_slab_middle_A": {"O": {"least": 0.03, "greatest": 0.22}, "Pb": -0.14}}, "structure": {"cell": {"a": 9.174, "b": 8.901, "c": 6.084, "beta": 134.66}, "sites": [["Ag", "4a", 0, 0, 0], ["Ag", "4c", 0.25, 0.25, 0], ["Pb", "4e", 0, 0.3811, 0.25], ["O", "8f", 0.1915, 0.4451, 0.1209]], "relaxed_in": "r²SCAN", "starting_structure": "a measured one from the Crystallography Open Database", "slab": {"atoms": 100, "thickness_A": 22.9, "surface_cell": {"a": 8.68, "b": 8.9, "gamma": 90.0}}}, "ground_state": {"method": "r²SCAN", "program": "dft", "energy_above_hull_meV_per_atom": 0, "magnetic_order": "none"}, "notes_on_the_results": {"notes": ["Relaxing forms new Pb–O bonds of 2.31 Å in place of severed ones.", "It moves O atoms by up to 1.8 Å, so the values are of a face that has rearranged, and may no longer end as it was cut.", "The values leave out spin–orbit coupling, which takes the crystal's gap from 1.58 to 1.51 eV, and can move both band edges.", "Another cut of this face gives 0.75 J/m².", "The remaining notes are on the crystal's structure and ground state.", "Its cell's a ends 6% longer than in the measured structure from which it began, which is beyond the usual error."]}, "run_times": {"this_property": ["The learned potential PET-OMat, first guess at the structure, which DFT may not use (10 atoms): 8 s on 4 vCPUs (Intel Xeon).", "The learned potential PET-OMat, screening and relaxations of candidate slabs, 3 runs (at most 128 atoms): from 71 s (1 face) to 10 min (12 faces) on 16 vCPUs (AMD EPYC), summing to 13 min.", "r²SCAN single point, 15 runs: from 23 s (60 atoms, 4 k-points, cell with vacuum) to 3.5 min (60 atoms, 45 k-points, cell with vacuum) on 16 vCPUs (AMD EPYC), summing to 14 min.", "r²SCAN single point, 4 runs: from 14 s (10 atoms, 72 k-points) to 19 s (20 atoms, 40 k-points) on 4 vCPUs (AMD EPYC), summing to 65 s.", "r²SCAN relaxation in a fixed cell, 8 runs (cell with vacuum): from 36 s (60 atoms, 6 k-points, 7 steps) to 1.7 min (120 atoms, 4 k-points, 5 steps) on 16 vCPUs (AMD EPYC), summing to 8.3 min.", "r²SCAN single point with band energies, 4 runs (cell with vacuum): from 1.7 min (80 atoms, 8 k-points, bands at 17 k-points) to 3.1 min (100 atoms, 9 k-points, bands at 16 k-points) on 16 vCPUs (AMD EPYC), summing to 10 min.", "r²SCAN single point with band energies, 2 runs (10 atoms, bands at 1 k-point): 7 s (48 k-points) and 8 s (60 k-points) on 4 vCPUs (AMD EPYC).", "HSE06 single point with band energies (10 atoms, 60 k-points, bands at 5 k-points): 17 s on 16 vCPUs (AMD EPYC).", "HSE06 single point, 4 runs (cell with vacuum): from 2.1 min (60 atoms, 4 k-points) to 2.7 min (80 atoms, 2 k-points) on 16 vCPUs (AMD EPYC), summing to 9.5 min.", "Together these used 15 vCPU-hours.", "These runs were for 5 cuts of its faces together."]}}